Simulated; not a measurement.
{"formula": "Ba3MnSn2O9", "space_group": "P-3m1", "property": "surface energy and band edges", "of": {"face": "(1 0 -1 0)", "terminations": ["half a plane of O, with BaMnO at 0.80 Å beneath it as cut", "half a plane of O, with BaSnO at 0.84 Å, 2 O at 1.69 Å and BaSnO at 2.53 Å beneath it as cut"]}, "method": {"name": "r²SCAN+U (U = 1.7 eV on Mn) on a slab, with HSE06 for the band edges that are marked so", "program": "dft", "known_error": "Magnets with a gap are untested, and on ten faces of other crystals ionisation energies were on average 0.8 eV too low in r²SCAN and 0.4 eV off in HSE06, and up to 1.7 and 1.1 too low. No slab in those tests had a U."}, "notes": ["The slab was started in the crystal's magnetic order, and no other was tried at the face.", "The band edges are the crystal's own, and leave out the face's states in the gap, which either side may hold.", "The moments are sizes, for each element's outermost atoms, however deep those lie. Each is within a sphere whose radius is about 0.4 of its atom's shortest bond, so a change in that bond at the face changes the value by that alone.", "The cut leaves half of one plane on each side, and a face that ends in a whole plane can have very different values.", "The cut breaks 24.8 Ba–O (2.84 to 2.89 Å), 5.0 Mn–O (1.95 Å) and 5.0 Sn–O (2.05 to 2.08 Å) bonds per nm², for the two new faces together.", "The slab's two sides differ, so its energy and stress are their means, and any pair of numbers is in the order of the terminations.", "With a U, the d or f electrons at a face may have several states, and no other was sought.", "The slab is bare and stoichiometric. A learned potential (PET-OMat) chose its cut and starting positions, from which r²SCAN+U relaxed it, with its middle held. A reconstruction may have been missed.", "The values leave out spin–orbit coupling.", "The remaining notes are on the crystal's structure and ground state.", "In our tests on oxides, the gap in r²SCAN with a U missed measured ones by 0.5 eV on average, and was about as often too wide as too narrow.", "r²SCAN+U can choose the wrong magnetic order, or give one to a crystal that really has none."], "caution": "Some of these results are doubtful; see the notes after them.", "structure": {"cell": {"a": 5.736, "c": 7.024}, "sites": [["Ba", "1a", 0, 0, 0], ["Ba", "2d", "1/3", "2/3", 0.337], ["Mn", "1b", 0, 0, 0.5], ["Sn", "2d", "1/3", "2/3", 0.8272], ["O", "3e", 0.5, 0, 0], ["O", "6i", 0.1606, 0.8394, 0.6597]], "relaxed_in": "r²SCAN+U (U = 1.7 eV on Mn)", "starting_structure": "a calculated one from the Alexandria database", "slab": {"atoms": 90, "thickness_A": 29.8, "surface_cell": {"a": 5.74, "b": 7.02, "gamma": 90.0}}}, "values": {"mean_surface_energy_J_per_m2": 1.19, "ionisation_energy_eV": [6.02, 6.53], "electron_affinity_eV": [4.88, 5.4], "ionisation_energy_hse06_eV": [6.78, 7.37], "electron_affinity_hse06_eV": [4.65, 5.24], "filled_surface_states_above_valence_top_eV": 0.76, "mean_tensile_surface_stress_averaged_over_directions_N_per_m": -0.7, "outer_atoms_move_out_from_slab_middle_A": [{"O": 0.24}, {"O": 0.47}], "moment_within_spheres_of_topmost_atoms_μB": [{"Mn": 2.32}, {"Mn": 2.64}], "their_moment_within_spheres_in_the_crystal_μB": [{"Mn": 2.69}, {"Mn": 2.69}]}, "ground_state": {"method": "r²SCAN+U", "program": "dft", "energy_above_hull_meV_per_atom": 49, "magnetic_order": "antiferromagnetic"}, "notes_on_the_results": {"notes": ["Relaxing moves O atoms by up to 1.6 Å, so the values are of a face that has rearranged, and may no longer end as it was cut."]}, "run_times": {"this_property": ["The learned potential PET-OMat, first guess at the structure, which DFT may not use (30 atoms): 10 s on 4 vCPUs (Intel Xeon).", "The learned potential PET-OMat, screening and relaxations of candidate slabs, 4 runs: from 43 s (at most 96 atoms, 1 face) to 4.5 min (at most 200 atoms, 4 faces) on 16 vCPUs, summing to 8.6 min.", "r²SCAN+U single point, 22 runs (spin-polarised): from 11 s (30 atoms, 36 k-points) to 10 min (150 atoms, 12 k-points, cell with vacuum) on 16 vCPUs, summing to 54 min.", "r²SCAN+U single point (150 atoms, 30 k-points, spin-polarised, cell with vacuum): 18 min on 32 vCPUs (Intel Xeon).", "r²SCAN+U relaxation in a fixed cell, 8 runs (spin-polarised, cell with vacuum): from 97 s (60 atoms, 6 k-points, 5 steps) to 13 min (150 atoms, 6 k-points, 7 steps) on 16 vCPUs, summing to 36 min.", "r²SCAN+U single point with band energies, 4 runs (spin-polarised, cell with vacuum): from 7.9 min (90 atoms, 15 k-points, bands at 18 k-points) to 16 min (90 atoms, 20 k-points, bands at 29 k-points) on 16 vCPUs (Intel Xeon), summing to 46 min.", "r²SCAN+U single point with band energies (30 atoms, 18 k-points, bands at 1 k-point, spin-polarised): 38 s on 4 vCPUs (Intel Xeon).", "HSE06 single point with band energies (30 atoms, 18 k-points, bands at 4 k-points, spin-polarised): 83 s on 16 vCPUs (Intel Xeon).", "HSE06 single point, 4 runs (spin-polarised, cell with vacuum): from 10 min (60 atoms, 6 k-points) to 13 min (60 atoms, 9 k-points) on 16 vCPUs (Intel Xeon), summing to 47 min.", "Together these used 61 vCPU-hours.", "These runs were for 4 cuts of its faces together."]}}